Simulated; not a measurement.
{"step": "Si• + HCl → Si–Cl + H", "site": "a dangling bond on Si, backed by two Ge and one O", "place": "0.4 Å into the Si₀.₇₅Ge₀.₂₅ from interface 4, the lower (001) face of Si₀.₇₅Ge₀.₂₅ under SiO₂", "stack": "HfO₂/SiO₂ on Si₀.₇₅Ge₀.₂₅(001)", "series": ["a molecule that passivates one dangling bond and frees an H atom (at H114, a dangling bond on Si, backed by two Ge and one O) in a stack of HfO₂/SiO₂ on Si₀.₇₅Ge₀.₂₅(001), by the molecule", "the step X• + HCl → X–Cl + H (X is the site's own atom), at the dangling bonds in a stack of HfO₂/SiO₂ on Si₀.₇₅Ge₀.₂₅(001)"], "model": "The clean cell has 289 atoms and is 10.9 × 10.9 Å in the plane. It repeats 16 Å of Si₀.₇₅Ge₀.₂₅, 6 Å of amorphous SiO₂, 10 Å of amorphous HfO₂ and 6 Å of amorphous SiO₂, with no vacuum. The cell is a periodic stack of 16 Å of Si₀.₇₅Ge₀.₂₅(001), at Si's r²SCAN lattice in the plane, and 10 Å of amorphous HfO₂, of about 9.5 g/cm³, with 6 Å of amorphous SiO₂ between them on each side. The alloy is ordered, and its outermost plane on each face is all Si. The channel's two faces have 24 Si–O and 4 Si–H bonds, and 2 Si–Si between their own atoms. The film has just enough oxygen to close every shell. The learned potentials NEP89 and PET-MAD melted the film and cooled it over about 160 ps, with restraints that kept the faces' chosen bonds, the layers and a small dipole, and kept it from crystallising. It was chosen from several such quenches for a clean gap and a weak field in the channel, in r²SCAN, as HfO₂/SiO₂ on Si(001), whose elements were then changed. r²SCAN made and undid 12 defects in it, to let it settle, and relaxed its atoms and its period. A real interface has many local structures, and this is only one model.", "method": "Plane-wave PAW DFT in our DFT code, with waves that fade out about a cutoff of 510 eV and end at 561, the one k-point (¼, ¼, ¼) and 0.01 eV of Gaussian smearing. A model of springs sketched routes for this step, with its possible partners and the sides from which they meet. A learned potential followed those, and proposed 4 routes. The meta-GGA r²SCAN took a single point at each one's top, and relaxed the ends of the lowest 3, with all atoms free in a fixed lattice. It ran a climbing-image nudged elastic band of five inner images on 2 of them, and the one with about the lowest top is given, with a preference for the named bonds and for low ends. The screened hybrid HSE06 then relaxed that route's ends and band again. The values in the double range-separated hybrid HISS and the long-range corrected hybrid LC-ωPBE are single points on HSE06's structures. The values in r²SCAN+rVV10 and the GGA RPBE are single points on r²SCAN's structures. The periodic images of each stage's fitted dipole are removed by this study's own model of layered dielectrics. Every functional's start, top and end were solved with a search for lower electronic states. This is one step at one site of one model, and another mechanism can be lower. The energies have no vibrations, tunnelling or temperature.", "known_errors": "Against 10 measured activation energies of H₂'s reaction with dangling bonds and of the H's loss, with zero-point terms, HSE06 was 0.35 eV off on average (16% of their size). That missed our marks, but beat predicting no change between like cases. The others' mean misses were: HISS 0.36 eV (17%), r²SCAN 0.39 eV (18%). At the Si and Ge of a channel, its barriers counted from H₂ in the gas were on average 0.33 eV too low (21%), and its energies to free an H atom 0.48 eV too high (18%). Some of the measured barriers count from H₂ dissolved in the oxide, which could move that first error by 0.1 eV (6%) either way. Those are all in Si, SiGe, SiC or SiO₂, and no other material's, passivant's or step's energy was checked. In 162 cases drawn at random, a wider search from another seed found a top over 0.1 eV lower in r²SCAN for 11, by up to 1.05 eV (65% of its barrier). In 124 cases, VASP's r²SCAN barrier on the same structures differed by 0.01 eV on average (0.9%). A site alone was relaxed once from the clean stack's structure, with no search for lower forms. ", "notes": ["In HSE06 and r²SCAN the H that is given off ends bonded to Hf266, and not as a free atom.", "In HSE06, HISS, r²SCAN, r²SCAN+rVV10 and RPBE the end has a hole in the stack's own bands, or on atoms further from the site. Its energy then may depend on this thin cell, so no barrier or reaction energy uses it.", "In LC-ωPBE the end has spin or a change of bonds elsewhere in the stack. Its energy then depends on this thin cell, so no barrier or reaction energy uses it."], "conventions": "The reaction energy is the end's less the start's. Each is this route's own local minimum, with the reactants or the products side by side, and their lowest form can lie well under it. Atoms keep their numbers in the clean stack, but for added ones and the site's own H, which follow those, and z runs across the layers. Each near atom is given in one periodic image, so a bond may cross the cell's edge. An IAO charge is an atom's charge in our DFT code's intrinsic atomic orbitals.", "bonds_in_HSE06": {"broken": ["Hf266–Cl290", "Cl290–H291"], "formed": ["Si4–Cl290", "Hf266–H291"]}, "barrier_eV": {"HSE06": 0.87, "HISS": 1.0, "LC-ωPBE": 1.15, "r²SCAN": 0.82, "r²SCAN+rVV10": 0.84, "RPBE": 0.69}, "eV over the neutral dangling bond alone and HCl in the gas": {"start": {"HSE06": -0.27, "HISS": -0.36, "LC-ωPBE": -0.28, "r²SCAN": -0.52, "r²SCAN+rVV10": -0.82, "RPBE": 0.22}, "top": {"HSE06": 0.6, "HISS": 0.64, "LC-ωPBE": 0.87, "r²SCAN": 0.3, "r²SCAN+rVV10": 0.01, "RPBE": 0.9}}, "eV over the neutral passivated site alone and a free H atom": {"start": {"HSE06": -0.47, "HISS": -0.44, "LC-ωPBE": -0.35, "r²SCAN": -0.63, "r²SCAN+rVV10": -0.72, "RPBE": -0.39}, "top": {"HSE06": 0.4, "HISS": 0.56, "LC-ωPBE": 0.8, "r²SCAN": 0.19, "r²SCAN+rVV10": 0.11, "RPBE": 0.3}}, "reaction_energy_between_the_separated_parts_eV": {"HSE06": 0.2, "HISS": 0.08, "LC-ωPBE": 0.07, "r²SCAN": 0.11, "r²SCAN+rVV10": -0.1, "RPBE": 0.6}, "agreement_of_the_functionals": {"spread_of_the_barrier": "0.46 eV, or 53% of HSE06's barrier"}, "paths": {"HSE06": {"distance_along_it_angstrom": [0.0, 0.62, 1.22, 1.83, 2.5, 2.97, 3.57], "uncorrected_energy_eV": [0.0, 0.23, 0.65, 0.88, 0.41, 0.05, -0.11], "lengths_angstrom": {"Si4–Cl290": [3.4, 3.19, 2.86, 2.46, 2.09, 2.01, 2.02], "Hf266–Cl290": [2.79, 3.0, 3.48, 3.77, 4.23, 4.19, 4.17], "Hf266–H291": [3.58, 3.22, 2.96, 2.7, 2.32, 1.91, 1.86], "Cl290–H291": [1.32, 1.29, 1.29, 1.41, 2.12, 2.54, 2.87]}}, "r²SCAN": {"distance_along_it_angstrom": [0.0, 0.58, 1.2, 1.87, 2.47, 3.03, 3.54], "uncorrected_energy_eV": [0.0, 0.13, 0.57, 0.83, 0.39, -0.29, -0.34], "lengths_angstrom": {"Si4–Cl290": [3.41, 3.31, 2.95, 2.5, 2.08, 2.02, 2.02], "Hf266–Cl290": [2.77, 2.85, 3.34, 3.7, 4.09, 4.12, 4.18], "Hf266–H291": [3.59, 3.22, 2.98, 2.68, 2.32, 1.85, 1.85], "Cl290–H291": [1.33, 1.29, 1.3, 1.41, 2.12, 2.67, 2.89]}}}, "hydrogen's_vibrations_in_r²SCAN": {"moving_atoms_with_all_others_held": ["H291"], "harmonic_modes_per_cm": {"start": [600, 704, 2244], "top": [202, 348, 1532], "end": [541, 789, 1666]}, "note": "The top's unstable mode needs atoms that are held here, so it isn't among these, and the top's zero-point term keeps a mode too many.", "zero_point_energy_to_add_eV": {"barrier": {"H": -0.091, "D": -0.064}, "reverse_barrier": {"H": -0.057, "D": -0.04}, "reaction_energy": {"H": -0.034, "D": -0.024}}}, "rates": {"about": "Estimates as (kT/h) exp(−barrier/kT), with any zero-point term above, and with no entropy or tunnelling. They are for atoms that already lie as at that end, so the supply of a reactant isn't in them. A barrier under 0.15 eV has none, nor has a path with no top between its ends, or an end that is held or that lies over a dip. The isotope ratio is from the harmonic partition functions of the modes above. An error of 0.1 eV is a factor of 18 at 125 °C, and of 6 at 400 °C.", "forward at 125 °C": {"log10_per_second": {"HSE06": 3.1, "HISS": 1.4, "LC-ωPBE": -0.5, "r²SCAN": 3.7, "r²SCAN+rVV10": 3.4, "RPBE": 5.3}, "spread_in_decades": 5.8, "rate_over_that_with_D_for_every_moving_H": 1.7}, "forward at 400 °C": {"log10_per_second": {"HSE06": 7.3, "HISS": 6.3, "LC-ωPBE": 5.2, "r²SCAN": 7.7, "r²SCAN+rVV10": 7.5, "RPBE": 8.7}, "spread_in_decades": 3.5, "rate_over_that_with_D_for_every_moving_H": 1.3}}, "electrons_in_HSE06": {"gap of Si₀.₇₅Ge₀.₂₅, eV": 0.91, "start": {"iao_charges": {"Cl290": -0.12, "H291": 0.25, "Si4": 0.56}, "hirshfeld_spins": {"Si4": 0.55}, "localised orbitals over the valence edge of Si₀.₇₅Ge₀.₂₅": [{"eV": -0.36, "spin": "up", "filling": 1.0, "largest_shares": {"Si4": 0.38, "Ge10": 0.08, "Ge15": 0.07}}, {"eV": 1.3, "spin": "down", "filling": 0.0, "largest_shares": {"Si4": 0.21, "Ge10": 0.05, "Ge15": 0.04, "Si20": 0.03}}]}, "top": {"iao_charges": {"Cl290": -0.12, "H291": 0.05, "Si4": 0.68}, "hirshfeld_spins": {"Si4": 0.29, "H291": 0.18, "Cl290": 0.16, "Hf266": 0.07}, "localised orbitals over the valence edge of Si₀.₇₅Ge₀.₂₅": [{"eV": -0.38, "spin": "up", "filling": 1.0, "largest_shares": {"Si4": 0.23, "H291": 0.19, "Cl290": 0.13, "Ge15": 0.06}}, {"eV": 1.07, "spin": "down", "filling": 0.0, "largest_shares": {"Si4": 0.26, "H291": 0.16, "Cl290": 0.11, "Ge15": 0.06}}]}, "end": {"iao_charges": {"Cl290": -0.22, "H291": -0.36, "Si4": 0.91}, "hirshfeld_spins": {"Si27": 0.03, "Ge15": 0.03, "Si6": 0.02, "Ge9": 0.02}}}, "ends_in_HSE06": {"start": [{"atom": "Cl290", "bonds_angstrom": {"H291": 1.322, "Hf266": 2.785}, "bond_angles_degrees": [116.6]}, {"atom": "H291", "bonds_angstrom": {"Cl290": 1.322}}, {"atom": "Si4", "bonds_angstrom": {"O110": 1.64, "Ge10": 2.36, "Ge15": 2.363}, "bond_angles_degrees": [103.2, 104.8, 113.3]}], "end": [{"atom": "Cl290", "bonds_angstrom": {"Si4": 2.018}}, {"atom": "H291", "bonds_angstrom": {"Hf266": 1.857}}, {"atom": "Si4", "bonds_angstrom": {"O110": 1.611, "Cl290": 2.018, "Ge15": 2.366, "Ge10": 2.372}, "bond_angles_degrees": [101.5, 106.0, 107.8, 110.1, 112.1, 118.3]}]}, "near_atoms_in_HSE06_angstrom": {"start": {"H291": [1.04, 0.47, -0.04], "Cl290": [-0.09, -0.1, 0.36], "Hf266": [-1.57, -1.41, -1.6], "O192": [0.94, -1.87, -1.99], "O155": [-2.35, -1.83, 0.19], "O134": [1.86, 0.52, -2.34], "O199": [2.49, 1.51, -0.1], "O187": [-2.51, 0.44, -1.95], "O152": [0.55, 3.08, 0.9], "O267": [-1.42, 2.6, -1.76], "Si166": [2.12, -1.02, -2.77], "Si185": [2.15, 2.73, 0.93], "Si211": [2.77, 1.72, -1.73], "Si4": [-0.52, -0.4, 3.72], "Si224": [-2.94, 1.97, -1.65], "O145": [-0.91, -3.41, -1.66], "O110": [-1.64, -1.49, 3.22], "O219": [-1.2, -0.9, -3.69], "O177": [3.57, -1.96, 0.61], "O115": [2.48, 2.24, 2.42], "O210": [2.17, 3.18, -2.0], "Si3": [-2.6, -2.74, 3.67], "Ge10": [-1.8, 1.15, 4.96], "Ge15": [0.98, -1.64, 5.05]}, "top, those over 0.1 Å from the start": {"H291": [0.0, 0.0, 0.0], "Cl290": [0.11, 0.0, 1.4], "O192": [0.88, -1.83, -1.9], "O199": [2.64, 1.56, -0.09]}, "end, those over 0.1 Å from the start": {"H291": [-0.54, 0.1, -0.76], "Cl290": [0.34, 0.05, 1.97], "Hf266": [-1.47, -1.31, -1.54], "O199": [2.66, 1.56, -0.1], "O187": [-2.66, 0.44, -2.08], "Si4": [-0.56, -0.52, 3.69], "O110": [-1.71, -1.57, 3.31], "Si3": [-2.67, -2.83, 3.68]}}, "other_routes_in_r²SCAN": ["Its top lies 0.58 eV under the given one's, and in it Cl290–H291 doesn't change as named."], "run_times": ["r²SCAN relaxation in our DFT code (289 atoms): 197 s on 16 vCPUs (AMD EPYC).", "r²SCAN single point with a search for lower states in our DFT code, 5 runs (288 to 290 atoms): 242 to 792 s each on 32 vCPUs (AMD EPYC, AMD EPYC 9755, Intel Xeon).", "sketches of the reaction's routes from a model of springs: 4 s on 2 vCPUs (AMD EPYC).", "searches for saddles and their ends with a learned potential, and not DFT (290 atoms): 76 s on one shared H100.", "r²SCAN single point in our DFT code, 4 runs (290 atoms): 108 to 350 s each on 32 vCPUs (AMD EPYC, Intel Xeon).", "r²SCAN relaxation of a reaction's end in our DFT code, 7 runs (288 to 290 atoms): 261 to 1,987 s each on 32 vCPUs (AMD EPYC 9755, Intel Xeon).", "r²SCAN elastic band in our DFT code, 2 runs (290 atoms): 4,942 to 8,544 s each on 32 vCPUs (Intel Xeon).", "r²SCAN relaxation of a reaction's end in our DFT code (289 atoms): 355 s on 16 vCPUs (Intel Xeon).", "r²SCAN single point with a search for lower states in our DFT code (289 atoms): 28 s on one H100.", "HSE06 relaxation in our DFT code (289 atoms): 642 s on 32 vCPUs (AMD EPYC).", "HSE06 single point with a search for lower states in our DFT code, 2 runs (288 to 289 atoms): 63 to 87 s each on one H200.", "HSE06 relaxation of a reaction's end in our DFT code, 3 runs (289 to 290 atoms): 26 to 44 s each on one H100.", "HSE06 elastic band in our DFT code (290 atoms): 896 s on one H100.", "HSE06 single point with a search for lower states in our DFT code, 4 runs (289 to 290 atoms): 73 to 98 s each on one H100.", "HSE06 relaxation of a reaction's end in our DFT code (288 atoms): 38 s on one H200.", "HISS single point with a search for lower states in our DFT code, 5 runs (289 to 290 atoms): 86 to 146 s each on one H100.", "HISS single point with a search for lower states in our DFT code (288 atoms): 79 s on one H200.", "RPBE single point with a search for lower states in our DFT code, 5 runs (288 to 290 atoms): 91 to 389 s each on 32 vCPUs (AMD EPYC, Intel Xeon).", "RPBE single point with a search for lower states in our DFT code (289 atoms): 16 s on one H100.", "r²SCAN+rVV10 single point with a search for lower states in our DFT code, 5 runs (288 to 290 atoms): 119 to 852 s each on 32 vCPUs (AMD EPYC, AMD EPYC 9755, Intel Xeon).", "r²SCAN+rVV10 single point with a search for lower states in our DFT code (289 atoms): 21 s on one H100.", "LC-ωPBE single point with a search for lower states in our DFT code, 4 runs (289 to 290 atoms): 168 to 342 s each on one H100.", "LC-ωPBE single point with a search for lower states in our DFT code, 2 runs (288 to 289 atoms): 144 to 160 s each on one H200.", "r²SCAN displacements of hydrogen in our DFT code, 3 runs (290 atoms): 639 to 848 s each on 32 vCPUs (AMD EPYC 9755, Intel Xeon)."]}